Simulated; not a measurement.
{"formula": "Ge3As2P", "space_group": "C2/m", "property": "refractive index and optical absorption", "method": {"name": "r²SCAN+rVV10 by independent particles, moved to HSE06's gap, without excitons, local fields, phonons or spin–orbit coupling", "program": "dft", "known_error": "In our tests on 54 crystals with direct gaps over 1.2 eV, it missed the refractive index measured below the gap by 3% on average, while Abbe numbers were about a quarter too high, and absorption near the edge was often only half the measured."}, "notes": ["Local fields would lower the index and the absorption most for light polarised perpendicular to its layers. In our tests on four layered semiconductors, that index less the one within the layers was 0.2 to 0.6 too high, so a large birefringence may be half the real one, and a small one many times too small or of the wrong sign.", "The onsets share the error of HSE06's gap. In our tests on 150 semiconductors to which it gave 1 to 4 eV, HSE06 missed the measured gap by 0.3 eV on average, and was up to about 1 eV too narrow in ionic ones.", "Coordinates of k are in the reciprocal axes of the conventional cell."], "caution": "Some of these results are doubtful; see the notes after them.", "values": {"refractive_index_at_long_wavelengths": 3.53, "electronic_permittivity": 12.5, "refractive_index_at_589_nm": 4.25, "refractive_index_at_589_nm_by_polarisation": {"perpendicular to the bc plane": 4.07, "along b": 4.19, "along c": 4.49}, "birefringence_at_long_wavelengths": 0.053, "birefringence_at_589_nm": 0.421, "abbe_number": null, "onset_of_direct_absorption_at_1_per_μm_eV": 1.47, "onset_above_band_gap_eV": 0.31, "onset_of_direct_absorption_at_10_per_μm_eV": 2.16, "direct_absorption_at_589_nm_per_μm": 8.5, "efficiency_of_an_ideal_solar_cell_0.5_μm_thick_by_direct_absorption_percent": 26.9}, "structure": {"cell": {"a": 15.944, "b": 3.728, "c": 9.529, "beta": 103.16}, "sites": [["Ge", "4i", 0.0679, 0, 0.092], ["Ge", "4i", 0.2611, 0, 0.715], ["Ge", "4i", 0.3711, 0, 0.5727], ["As", "4i", 0.033, 0, 0.3334], ["As", "4i", 0.34, 0, 0.309], ["P", "4i", 0.348, 0, 0.9483]], "relaxed_in": "r²SCAN+rVV10", "starting_structure": "a calculated one from the Open Quantum Materials Database"}, "ground_state": {"method": "r²SCAN+rVV10", "program": "dft", "energy_above_hull_meV_per_atom": 3, "magnetic_order": "none"}, "notes_on_the_results": {"notes": ["Every transition is moved up by 0.30 eV, which makes the least direct gap 1.16 eV, as in HSE06. That is also its band gap.", "The transition across r²SCAN+rVV10's least direct gap, at the zone-boundary point k = (1, 0, −0.5), is allowed: its Kane energy 2|p|²/m is 1.42 eV, as a mean over polarisations.", "Direct absorption that is under 1 per μm, but can still matter in a thick piece, begins at the least direct gap of 1.16 eV.", "Some polarisation reaches 1 per μm at 1.20 eV, and at 1.64 eV all of them do, a spread of 0.44 eV. The first polarisation lies along a and the last along b, 90° apart. In between, the strongest absorption falls back to 1.4 per μm, at 1.33 eV.", "Up to 8 eV, the mean ε₂, smoothed by 0.1 eV, has a peak of 21 at 4.7 eV.", "Light of 589 nm lies above the direct gap, so the index there is the real part of a complex one, which we haven't tested and which can change fast with the wavelength. The mean index rises by 0.3119 from 656 to 486 nm, for an Abbe number of 10.4, which doesn't count, since the crystal absorbs at or near those wavelengths.", "Sunlight (AM1.5G) offers 41.9 mA/cm² above the band gap of 1.16 eV, of which a film 500 nm thick on a mirror, with no reflection at its front, absorbs 33.9. With only the radiative loss of a perfect absorber with that gap, a film's efficiency would be 26.9%.", "The remaining notes are on the crystal's structure and ground state.", "At its size, the gap in r²SCAN+rVV10 is typically 20 to 40% too narrow, by our tests, and can be under half the real one."]}, "run_times": {"this_property": ["HSE06 single point with band energies (12 atoms, 60 k-points, bands at 5 k-points): 27 s on 16 vCPUs (AMD EPYC).", "r²SCAN+rVV10 single point with independent-particle optics (12 atoms, 120 k-points, 60-point k-mesh for the optics, 129 bands, k·p interpolation between the k-points): 24 s on 16 vCPUs (AMD EPYC).", "r²SCAN+rVV10 single point with independent-particle optics (12 atoms, 120 k-points, 1 k-point for the optics, 18 empty bands): 19 s on 16 vCPUs (AMD EPYC).", "Together these used 19 vCPU-minutes."]}}